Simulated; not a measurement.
{"formula": "BaCuZn4", "space_group": "C2/m", "property": "electric field gradients and quadrupole couplings", "method": {"name": "r²SCAN", "program": "dft", "known_error": "In our tests on 74 crystals, 83 quadrupole couplings of various elements lay typically 10% from the measured ones, and within 25% four times in five, though small ones can be far off."}, "notes": ["The gradients are for atoms at rest. Vzz is the tensor's principal value of largest size. A coupling is the size of eQVzz/h, for the isotope's tabulated quadrupole moment Q (Stone, IAEA, INDC(NDS)-0833, 2021). A site's number counts its element's sites in the structure's order."], "caution": "Some of these results are doubtful; see the notes after them.", "structure": {"cell": {"a": 16.07, "b": 6.568, "c": 4.786, "beta": 102.54}, "sites": [["Ba", "4i", 0.2192, 0, 0.1663], ["Cu", "4i", 0.4512, 0, 0.247], ["Zn", "4g", 0, 0.1958, 0], ["Zn", "4i", 0.3868, 0, 0.7378], ["Zn", "8j", 0.0865, 0.186, 0.5519]], "relaxed_in": "r²SCAN", "starting_structure": "a calculated one from the Alexandria database"}, "values": {"sites": {"Ba": {"Vzz_1e21_V_per_m2": 14.1, "asymmetry": 0.45, "isotope": "137Ba", "quadrupole_coupling_size_MHz": 80.3, "highest_NQR_line_MHz": 41.5}, "Cu": {"Vzz_1e21_V_per_m2": -0.63, "asymmetry": 0.63, "Vzz_axis": "towards a neighbouring Zn", "isotope": "63Cu", "quadrupole_coupling_size_MHz": 3.34, "highest_NQR_line_MHz": 1.78}, "Zn1": {"Vzz_1e21_V_per_m2": 2.5, "asymmetry": 0.96, "isotope": "67Zn", "quadrupole_coupling_size_MHz": 7.37, "highest_NQR_line_MHz": 1.96}, "Zn2": {"Vzz_1e21_V_per_m2": -1.56, "asymmetry": 0.03, "isotope": "67Zn", "quadrupole_coupling_size_MHz": 4.61, "highest_NQR_line_MHz": 1.38}, "Zn3": {"Vzz_1e21_V_per_m2": -5.38, "asymmetry": 0.29, "isotope": "67Zn", "quadrupole_coupling_size_MHz": 15.9, "highest_NQR_line_MHz": 4.69}}}, "ground_state": {"method": "r²SCAN", "program": "dft", "energy_above_hull_meV_per_atom": 110, "magnetic_order": "none"}, "notes_on_the_results": {"notes": ["At Cu, a coarser mesh of k-points changes the gradient by 18%.", "By Löwdin's projections, Cu's d orbitals hold 9.82 electrons, and dxy + dx²−y² − (dxz + dyz)/2 − dz² is 0.00, with z along the axis of Vzz. These counts move charge from anions to cations, so they compare only between sites with like neighbours, and to about 0.03 electron. A positive imbalance makes Vzz more positive, but uneven p orbitals, which aren't counted, often outweigh it.", "At Ba, Zn1, Zn2 and Zn3, a coarser mesh of k-points may change the gradient by up to a quarter, or by 0.04 × 10²¹ V/m² where it is small.", "Where the asymmetry is near 1, Vzz's sign and axis say little."]}, "run_times": {"this_property": ["r²SCAN single point with electric field gradients, 2 runs (12 atoms): 11 s (384 k-points) and 61 s (792 k-points) on 16 vCPUs.", "r²SCAN single point (12 atoms, 384 k-points): 15 s on 16 vCPUs (AMD EPYC).", "Together these used 23 vCPU-minutes."]}}